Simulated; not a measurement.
{"formula": "CaSn3Se4", "space_group": "Cmmm", "property": "relaxed structure and formation energy", "method": {"name": "r²SCAN+rVV10", "program": "dft", "known_error": "On compounds with a large volume per atom in our tests, it missed measured formation enthalpies by 0.06 eV per atom and volumes by 1.7% on average. Its competing phases and elements may have used any of our builds. Put on one zero, their energies agreed within 0.13 meV per atom in nine of ten, but about one magnetic run in fifty ended in another state."}, "notes": ["The values with spin–orbit coupling rest on a further run, with no atom moved. All the others leave it out.", "The hull is built from a list of measured and predicted phases of these elements, in the same method. Most of those were relaxed by a learned potential and then loosely by DFT, which in a few left the potential's cell as it was.", "A label such as Sn1 counts that element's sites, in the structure's order.", "The formation energy is relative to fcc Ca, grey Sn and trigonal Se.", "Our list of phases has no other structure of this formula, so none was compared.", "Its two gaps alone don't show whether spin–orbit coupling has inverted the bands."], "caution": "Some of these results are doubtful; see the notes after them.", "structure": {"cell": {"a": 8.484, "b": 11.98, "c": 4.227}, "sites": [["Ca", "2a", 0, 0, 0], ["Sn", "2b", 0.5, 0, 0], ["Sn", "4f", 0.25, 0.25, 0.5], ["Se", "4h", 0.2448, 0, 0.5], ["Se", "4i", 0, 0.2474, 0]], "relaxed_in": "r²SCAN+rVV10", "before_relaxation": {"source": "a calculated one from the Alexandria database", "space_group": "Cmmm", "cell": {"a": 8.572, "b": 12.104, "c": 4.271}, "sites": [["Ca", "2a", 0, 0, 0], ["Sn", "2b", 0.5, 0, 0], ["Sn", "4f", 0.25, 0.25, 0.5], ["Se", "4h", 0.2448, 0, 0.5], ["Se", "4i", 0, 0.2475, 0]]}}, "values": {"formation_energy_eV_per_atom": -0.884, "energy_above_hull_meV_per_atom": 58, "cohesive_energy_eV_per_atom": 3.81, "band_gap_eV": 0.0, "states_at_fermi_level_per_eV_per_atom": 0.003, "unenhanced_sommerfeld_coefficient_mJ_per_K2_per_mol_of_atoms": 0.008, "density_g_per_cm3": 5.51, "volume_Å3_per_atom": 26.85, "magnetic_order": "none", "formation_energy_with_spin_orbit_eV_per_atom": -0.876, "band_gap_with_spin_orbit_eV": 0.09, "dimensions_of_bonding": 3, "is_polar": false, "nearest_neighbours_Å": {"Ca–Se": 2.96, "Sn–Se": 2.99}, "neighbours": {"Ca": "6 Se at 2.96 Å [CaSe₆ octahedron]", "Sn1": "6 Se at 3.03 Å [SnSe₆ octahedron]", "Sn2": "6 Se (4 at 2.99 and 2 at 3.00 Å) [SnSe₆ octahedron]", "Se1": "2 Ca at 2.96 Å and 4 Sn (2 at 3.00 and 2 at 3.03 Å)", "Se2": "1 Ca at 2.96 Å and 5 Sn (4 at 2.99 and 1 at 3.03 Å)"}, "lowest_mixture_of_other_formulas": [{"formula": "SnSe", "space_group": "Pnma", "share_of_atoms": 0.75, "formation_energy_eV_per_atom": -0.478, "structure_is_from": "the Materials Project"}, {"formula": "CaSe", "space_group": "Fm-3m", "share_of_atoms": 0.25, "formation_energy_eV_per_atom": -2.337, "structure_is_from": "the Materials Project"}], "energy_above_that_mixture_meV_per_atom": 58}, "notes_on_the_results": {"notes": ["A learned potential took the relaxation's first steps, and DFT finished it. Its relaxation looked for no distortion of lower symmetry, except any that an order of spins or orbitals brings. A separate calculation of its harmonic phonons, in the same method, gave an imaginary mode. That may mean that the crystal would distort at 0 K, but in a metal or a magnet it can also be only an error of that calculation. These values are for the structure as given.", "The states at the Fermi level are averaged over about 0.1 eV. The mesh of k-points doesn't resolve so few, so they and the Sommerfeld coefficient are only rough.", "Through its 6 Se, Ca shares edges with 2 Ca and 10 Sn, and corners with 6 Sn. Through its 6 Se, Sn1 shares edges with 2 Ca and 10 Sn, and corners with 6 Ca. Through its 6 Se, Sn2 shares edges with 4 Ca and 8 Sn, and corners with 6 Sn (Sn–Se–Sn 178 to 179°).", "No moments survive from a start with parallel spins.", "It has no gap, as the valence and conduction bands overlap, by at least 0.05 eV.", "Its bands, in r²SCAN+rVV10, touch or overlap only slightly, and that functional can close a real gap."]}, "run_times": {"relaxation_and_ground_state": ["The learned potential PET-MAD, first guess at the structure, which DFT may not use (8 atoms): 12 s on 4 vCPUs (AMD EPYC).", "r²SCAN+rVV10 single point, 4 runs (8 atoms): from 11 s (54 k-points, light settings) to 19 s (225 k-points) on 4 vCPUs (AMD EPYC), summing to 59 s.", "r²SCAN+rVV10 relaxation, 2 runs (8 atoms): 9 s (96 k-points, 5 steps) and 10 s (225 k-points, 3 steps) on 16 vCPUs (AMD EPYC).", "r²SCAN+rVV10 single point with band energies, 2 runs (8 atoms, 120 k-points): 10 s (bands at 116 k-points) and 13 s (bands at 556 k-points) on 16 vCPUs (AMD EPYC).", "r²SCAN+rVV10 single point with band energies, 3 runs (8 atoms, 120 k-points): from 15 s (bands at 34 k-points) to 26 s (bands at 52 k-points) on 4 vCPUs (AMD EPYC), summing to 57 s.", "r²SCAN+rVV10 single point with density of states (8 atoms, 96 k-points, 768-point k-mesh for the density of states): 12 s on 16 vCPUs (AMD EPYC).", "r²SCAN+rVV10+SOC single point with density of states (8 atoms, 96 k-points, 768-point k-mesh for the density of states): 90 s on 16 vCPUs (AMD EPYC).", "r²SCAN+rVV10+SOC single point with band energies, 2 runs (8 atoms, 96 k-points): 15 s (bands at 12 k-points) and 25 s (with a search for the band edges over many further k-points) on 16 vCPUs (AMD EPYC).", "Together these used 58 vCPU-minutes."]}}